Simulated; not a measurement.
{"what": "The passage of one Y atom through monolayer h-BN with no defect.", "series": ["Metals through monolayer h-BN with no defect (the metal changes)", "Y through openings in monolayer h-BN (the opening changes)", "Y through sheets with no defect (the sheet changes)"], "method": "Plane-wave PAW DFT in our DFT code, with a smooth cutoff about 510 eV, Gaussian smearing of 0.01 eV, a dipole correction and a search for lower electronic states at each minimum and top. Structures, and every value that names no other method, are from r²SCAN+rVV10 on Γ alone, at its own lattice constant. The values of HSE06+rVV10, rev-vdW-DF2, RPBE are single points at those structures, and not their own minima or saddles. HSE06's rVV10 has our DFT code's own fitted damping. RPBE has no dispersion. The periodic cell is neutral, with one guest, and the sheet free-standing, with no substrate, metal film or field. Energies are static, with no zero-point or thermal terms, and with collinear spin and no spin–orbit coupling.", "search": "The learned potential PET-MAD-S 1.6 proposed the structures: it dropped the atom on up to ten spots of each face (or of one, where they're alike) and put it at 16 random places in the sheet, all within 2.3 Å of the cell's middle, and relaxed 5 ways through, of which 1 had its minima relaxed in DFT. The minima and tops given here were then relaxed in r²SCAN+rVV10, with every atom free and the cell fixed, the tops by a climbing elastic band. The atom was also dropped on any of the usual sites that those lacked in r²SCAN+rVV10 itself. The path is the lowest over all those hops, which may be joined through copies by symmetry. Hops that looked far lower than the highest weren't climbed. No path was tried on which the atom stays behind in place of one of the sheet's, so a lower route may exist.", "lab_check": "The barriers are unchecked, as we found no measured one for a metal's passage through a known opening. Against related measurements, mostly on supported sheets or bulk crystals, r²SCAN+rVV10 missed two of our marks. Taking a top under the free atom's energy plus 0.3 eV as passable, it gave 4 of 5 reported outcomes (3 of them inferred with DFT's help), but not the only one that was blocked, Au at bilayer silica. For K on graphene it gave a binding 46% (0.46 eV) stronger, and a height just over 7% lower, than those on graphite, against marks of 25% and 7%. It met our marks on 6 bond lengths in graphene's holes (1.2% off on average; 4 are EXAFS fits of N-doped carbon powders) and on adatoms' sites and magnetism (5 of 6 right, but not Co's site).", "known_errors": "The search can miss a lower path or minimum. A second one, with other random starts and twice the effort, moved 5 of 58 random cases' barriers by over 0.1 eV: one down by 0.4 eV (53%), and four up by 8 to 14%. Another learned potential led DFT to a barrier over 0.1 eV lower in 2 of 27 (by 4 to 5%), and to such a deeper minimum in 1 of 28 (by 7% of its binding). Cells about twice as large moved 10 barriers by 0.05 eV on average (1.5% of their mean, but 45% of the smallest), and their binding energies by up to 7%, though the cases that depend most on the k-mesh weren't among them. In 4 cases VASP, on the same structures, differed by up to 0.02 eV in the barrier (at most 8%) and up to 0.13 eV in the binding energy (29% of that one).", "definitions": "A minimum counts if the guest has pulled none of the sheet's atoms from its place, or else only where no other was found. A landing is the lowest such one that an atom dropped from that side relaxed into, which can lie within the sheet, or at which the proposed paths stopped at over 0.5 Å from the middle on that side, if the way from there has the same top. A barrier is the path's top over that landing, so it leaves out the energy to get away again afterwards. The binding energy is the free atom's and the empty sheet's, less that of the deepest minimum that counts, which needn't lie on the path. A height is over the sheet's middle plane, as that lies about the atom. The solid metal is hcp Y.", "empty_sheet": {"cell": "B36N36", "unstrained_lattice_constant_A": 2.499, "faces_are_alike": true, "widest_straight_channel_radius_to_the_nuclei_A": 1.44, "buckling_A": 0.01, "cell_moment_muB": {"r²SCAN+rVV10": 0.0, "HSE06+rVV10": 0.0, "rev-vdW-DF2": 0.0, "RPBE": 0.0}, "highest_filled_and_lowest_empty_level_from_the_upper_vacuum_eV": {"r²SCAN+rVV10": [-6.04, -0.84], "HSE06+rVV10": [-6.58, -1.03]}}, "free_atom_moment_muB": {"r²SCAN+rVV10": 1.0, "HSE06+rVV10": 1.0, "rev-vdW-DF2": 1.0, "RPBE": 1.0}, "energies": {"barrier_from_above_eV": {"r²SCAN+rVV10": 6.1, "HSE06+rVV10": 6.37, "rev-vdW-DF2": 5.86, "RPBE": 5.42}, "binding_energy_eV": {"r²SCAN+rVV10": 0.61, "HSE06+rVV10": 0.53, "rev-vdW-DF2": 0.57, "RPBE": -0.05}, "top_over_the_free_atom_eV": {"r²SCAN+rVV10": 5.49, "HSE06+rVV10": 5.84, "rev-vdW-DF2": 5.29, "RPBE": 5.47}, "deepest_minimum_over_the_solid_metal_eV": {"r²SCAN+rVV10": 3.72}, "top_over_the_solid_metal_eV": {"r²SCAN+rVV10": 9.82}}, "agreement": {"barrier_from_above": "The 4 functionals span 0.95 eV (16% of r²SCAN+rVV10's value), and agree on the sign.", "binding_energy": "The 4 functionals span 0.66 eV (108% of r²SCAN+rVV10's value), and differ in sign.", "top_over_the_free_atom": "The 4 functionals span 0.55 eV (10% of r²SCAN+rVV10's value), and agree on the sign."}, "rates": {"about": "log₁₀ of the passages a second of an atom at the upper landing, by Arrhenius's law with an assumed, and not calculated, attempt frequency of 10¹³ per second. It leaves out getting away on the far side, and the atom's leaving by easier ways.", "at_100_C": {"r²SCAN+rVV10": -69.4, "HSE06+rVV10": -73.0, "rev-vdW-DF2": -66.1, "RPBE": -60.2, "spread_in_decades": 12.8}, "at_400_C": {"r²SCAN+rVV10": -32.7, "HSE06+rVV10": -34.7, "rev-vdW-DF2": -30.9, "RPBE": -27.6, "spread_in_decades": 7.1}}, "landing_from_above": {"height_A": 2.36, "nearest_neighbours_A": {"N": [2.68, 2.77, 2.77], "B": [2.73, 2.73, 2.88]}, "guest_hirshfeld_moment_muB": 0.64, "guest_bader_charge_e": 0.41, "largest_move_of_a_sheet_atom_A": 0.07, "cell_moment_muB": {"r²SCAN+rVV10": 1.0, "HSE06+rVV10": 1.0, "rev-vdW-DF2": 1.0, "RPBE": 1.0}, "highest_filled_and_lowest_empty_level_from_the_upper_vacuum_eV": {"r²SCAN+rVV10": [-3.21, -2.05], "HSE06+rVV10": [-3.51, -2.07]}}, "top_of_the_path": {"height_A": -0.05, "nearest_neighbours_A": {"N": [2.12, 2.29, 2.46, 2.5], "B": [2.23, 2.46, 2.55, 2.59]}, "guest_hirshfeld_moment_muB": 0.05, "guest_bader_charge_e": 1.88, "sheet_bonds_opened": ["B–N from 1.44 to 3.80 Å", "B–N from 1.44 to 3.92 Å"], "largest_move_of_a_sheet_atom_A": 2.4, "cell_moment_muB": {"r²SCAN+rVV10": 1.0, "HSE06+rVV10": 1.0, "rev-vdW-DF2": 1.0, "RPBE": 1.0}, "highest_filled_and_lowest_empty_level_from_the_upper_vacuum_eV": {"r²SCAN+rVV10": [-4.4, -2.68], "HSE06+rVV10": [-4.84, -2.44]}, "energy_of_bending_the_sheet_alone_eV": 13.83}, "path": {"about": "From above to below, in r²SCAN+rVV10. Energies count from the landing from above, and the images' include the smearing's entropy.", "steps": [{"minimum_eV": 0.0, "height_A": 2.36, "nearest_neighbours_A": {"N": [2.68, 2.77, 2.77], "B": [2.73, 2.73, 2.88]}}, {"hop": "climbed", "top_eV": 6.1, "images_height_A": [2.36, 2.34, 1.91, 1.47, -0.05, -1.8, -1.91, -2.34, -2.36], "images_eV": [0.03, 0.46, 4.41, 4.84, 6.1, 4.05, 2.74, 0.21, 0.03], "images_cell_moment_muB": [3.0, 3.0, 1.0, 1.0, 1.0, 1.0, 1.0, 1.0, 3.0]}, {"minimum_eV": 0.0, "height_A": -2.36, "nearest_neighbours_A": {"N": [2.68, 2.77, 2.77], "B": [2.73, 2.73, 2.88]}}]}, "structures": {"about": "Cartesian positions in Å, from r²SCAN+rVV10, of the guest and of 24 of the sheet's atoms about its way.", "cell": [[14.996, 0.0, 0.0], [-7.498, 12.987, 0.0], [0.0, 0.0, 14.0]], "empty": ["B 0.00 1.44 0.00", "N 1.25 0.72 0.00", "B -1.25 3.61 0.00", "N 0.00 2.89 0.00", "N -1.25 5.05 0.00", "B 1.25 -0.72 0.00", "N 2.50 -1.44 0.00", "B 2.50 1.44 0.00", "N 3.75 0.72 0.00", "B 1.25 3.61 0.00", "N 2.50 2.89 0.00", "B 3.75 -0.72 0.00", "N -3.75 0.72 0.00", "B -2.50 -2.89 0.00", "N -1.25 -3.61 0.00", "B -3.75 -0.72 0.00", "N -2.50 -1.44 0.00", "B -2.50 1.44 0.00", "N -1.25 0.72 0.00", "B -3.75 3.61 -0.01", "N -2.50 2.89 0.00", "B 0.00 -2.89 0.00", "B -1.25 -0.72 0.00", "N 0.00 -1.44 0.00"], "landing_from_above": ["Y -0.12 0.07 2.40", "B 0.00 1.47 0.05", "N 1.25 0.72 0.07", "B -1.25 3.62 -0.02", "N 0.00 2.90 -0.02", "N -1.25 5.05 -0.03", "B 1.27 -0.73 0.00", "N 2.51 -1.45 -0.05", "B 2.51 1.45 0.05", "N 3.75 0.72 0.01", "B 1.25 3.61 0.00", "N 2.50 2.89 0.03", "B 3.76 -0.72 -0.02", "N -3.75 0.72 0.01", "B -2.50 -2.89 0.00", "N -1.25 -3.61 0.03", "B -3.76 -0.72 -0.02", "N -2.51 -1.45 -0.02", "B -2.51 1.45 0.04", "N -1.25 0.72 0.05", "B -3.75 3.61 0.01", "N -2.50 2.89 0.01", "B 0.00 -2.90 0.05", "B -1.27 -0.73 0.05", "N 0.00 -1.44 0.07"], "top_of_the_path": ["Y -0.93 1.39 0.30", "B 0.41 0.61 2.21", "N 1.31 0.61 0.98", "B -1.24 3.70 -0.85", "N 0.01 3.01 -0.71", "N -1.27 5.13 -0.67", "B 1.29 -0.81 0.55", "N 2.51 -1.45 0.16", "B 2.46 1.45 0.51", "N 3.72 0.74 0.32", "B 1.20 3.64 -0.25", "N 2.41 2.88 0.19", "B 3.75 -0.70 0.19", "N -3.75 0.75 -0.28", "B -2.49 -2.84 0.28", "N -1.26 -3.60 0.16", "B -3.70 -0.67 0.15", "N -2.47 -1.39 0.56", "B -2.70 1.41 -1.04", "N -0.86 0.04 2.14", "B -3.78 3.65 -0.55", "N -2.55 2.92 -0.85", "B 0.01 -2.92 0.17", "B -1.16 -0.99 1.18", "N 0.05 -1.55 0.56"]}, "run_times": ["relaxation with r²SCAN+rVV10 in our DFT code (2 atoms): 4 s on 8 vCPUs (AMD EPYC).", "starting structures, relaxed by the learned potential PET-MAD-S 1.6 (72 atoms): 69 s on 4 vCPUs (AMD EPYC).", "r²SCAN+rVV10 relaxations in our DFT code, with searches for lower electronic states, 8 runs (72 to 73 atoms): 25 to 251 s each on 16 vCPUs (AMD EPYC, Intel Xeon).", "a search for resting places and paths, by the learned potential PET-MAD-S 1.6 (73 atoms): 1,021 s on 8 vCPUs (AMD EPYC).", "r²SCAN+rVV10 climbing elastic band in our DFT code, with a search for lower electronic states at its top (73 atoms): 1,323 s on 16 vCPUs (AMD EPYC).", "single points in our DFT code, with searches for lower electronic states, by r²SCAN+rVV10, rev-vdW-DF2, RPBE, 4 runs (1 to 73 atoms): 69 to 296 s each on 16 vCPUs (AMD EPYC, Intel Xeon).", "HSE06+rVV10 single point in our DFT code, started from r²SCAN+rVV10's, with searches for lower electronic states, 4 runs (1 to 73 atoms): 18 to 30 s each on one H200.", "single points in our DFT code, with searches for lower electronic states, by r²SCAN+rVV10 (72 atoms): 152 s on 16 vCPUs (AMD EPYC).", "r²SCAN+rVV10 relaxation of the solid metal in our DFT code (2 atoms): 53 s on 8 vCPUs (AMD EPYC)."]}